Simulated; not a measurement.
{"formula": "KCoMnCl5", "space_group": "C2/c", "property": "band gap", "method": {"name": "HSE06, without phonons or spin–orbit coupling", "program": "dft", "known_error": "In our tests on 44 magnetic insulators of 3d metals, HSE06 missed the measured gap, mostly an edge of absorption, by 0.7 eV on average, and was usually too wide."}, "notes": ["Whether the gap is direct is judged in the zone of the magnetic cell, which is twice as large as the crystal's primitive cell and folds its bands.", "Excitations within a partly filled d shell can absorb light far below this gap.", "The remaining notes are on the crystal's structure and ground state.", "A non-collinear magnetic order, of which none was calculated, may be lower.", "r²SCAN+U+rVV10 can choose the wrong magnetic order, or give one to a crystal that really has none."], "values": {"band_gap_eV": 4.21, "gap_type": "indirect", "least_direct_gap_eV": 4.25, "sizes_of_the_largest_moments_within_atomic_spheres_μB": {"Mn": 4.43, "Co": 2.6}}, "structure": {"cell": {"a": 8.495, "b": 11.391, "c": 9.063, "beta": 111.8}, "sites": [["K", "4e", 0, 0.3467, 0.25], ["Co", "4e", 0, 0.6847, 0.25], ["Mn", "4a", 0, 0, 0], ["Cl", "4e", 0, 0.0772, 0.25], ["Cl", "8f", 0.1188, 0.2037, 0.6113], ["Cl", "8f", 0.1868, 0.4297, 0.9448]], "relaxed_in": "r²SCAN+U+rVV10 (U = 2.3 eV on Co and 1.7 eV on Mn)", "starting_structure": "a calculated one from the Alexandria database"}, "ground_state": {"method": "r²SCAN+U+rVV10", "program": "dft", "energy_above_hull_meV_per_atom": 35, "band_gap_eV": 3.17, "magnetic_order": "antiferromagnetic"}, "notes_on_the_results": {"notes": ["The remaining notes are on the crystal's structure and ground state.", "In rougher runs, whose k-points may differ, another magnetic order lies only 0.8 meV per Co or Mn atom above the one that is given, and has a gap in r²SCAN+U+rVV10 that is about 0.4 eV narrower."]}, "run_times": {"this_property": ["HSE06 single point with band energies (32 atoms, 8 k-points, bands at 4 k-points, spin-polarised): 2.0 min on 32 vCPUs (Intel Xeon)."]}}